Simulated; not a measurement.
{"material": "amorphous SiO₂/largely crystalline HfO₂ with an oxide layer of 50% Po and 50% Th", "family": "dipole layers between amorphous silica and largely crystalline hafnia", "design": {"dopant": "Th", "codopant": "Po", "share": 50}, "added_cations_1e14_per_cm2": {"Po": 3.63, "Th": 3.63}, "method": "Learned potentials made this structure. NEP89 quenched the two films, and PET-MAD relaxed them, and then, with every mass set to 25 u, melted the middle of the stack at 5000 K, held it at 3200 K for 4.5 ps, cooled it to 1400 K in 9 ps and then to 100 K, and relaxed it. r²SCAN at 500 eV (PAW, Γ point, dipole correction) then relaxed it for up to 12 steps, towards 0.12 eV/Å. Atoms tagged 0 stayed where the potentials put them, and those tagged 2 moved as one body. The undoped stacks' and crystalline oxides' values were calculated beforehand in the DFT code, with the same PAW files. A threshold shift is the vacuum step of a blank, which is the same stack with a layer of HfO₂, less this stack's.", "check_against_measurements": "This method missed its check: for six elements, differences between mean shifts were 0.32 V off, where 0.25 was allowed and predicting no change gives 0.44. That supports a large change's direction, and not its size. The other quantities are unchecked. No measured shift was compared for Po. No measured shift was compared for Th.", "limits": "There is no silicon channel, gate metal or fixed charge, and the layer was put at the interface by hand. The potentials have no explicit long-range electrostatics. PET-MAD's energies favour large dipoles more than r²SCAN's do, so it probably exaggerates differences between layers. The slab's free faces can set its gap. The melt's height is fixed by an assumed volume for each oxide, which the added thickness mostly repeats.", "note": "This is one small glass. Its step scatters from glass to glass by 0.6 to 1.2 V, depending on the layer, so only the mean of many is a prediction. A state's shares are as the DFT code divides it among the atoms, and another division would give other shares.", "zero_of_the_shifts": "The blank only adds HfO₂ to HfO₂, which should shift nothing, yet its vacuum step lies 0.26 ± 0.05 V from that of the stack with no layer, for an unknown cause. So the zero of these shifts is unsure by about that much, and those from the blank were mostly more negative than the measured ones.", "threshold_shift_of_all_cells_V": {"mean": -0.834, "standard_error": 0.07, "cells": 127, "mean_from_the_stack_with_no_layer": -0.569}, "r2SCAN": {"vacuum_step_hafnia_less_silica_eV": -0.932, "slab_gap_eV": 2.978, "highest_filled_state_shares": {"O": 0.96, "Si": 0.0, "Hf": 0.04, "Th": 0.0, "Po": 0.0}, "lowest_empty_state_shares": {"O": 0.48, "Si": 0.01, "Hf": 0.07, "Th": 0.02, "Po": 0.42}, "threshold_shift_V": -0.728, "largest_force_left_eV_per_angstrom": 0.195, "dopants": {"Po": {"effective_coordination_number": 4.17, "oxygen_bond_angstrom": 2.151, "share_of_its_oxygens_on_Si": 0.37, "share_of_its_oxygens_on_Hf": 0.63}, "Th": {"effective_coordination_number": 6.14, "oxygen_bond_angstrom": 2.365, "share_of_its_oxygens_on_Si": 0.45, "share_of_its_oxygens_on_Hf": 0.68}}, "Si_O_Si_bridges": 39, "oxygens_on_one_Si": 18, "O_O_bonds": 0}, "structure_from_the_learned_potentials": {"cell_angstrom": [10.5, 10.5, 30.0], "elements": "O O O O O O Si O O O O Si O Si O O O O O O Si Si O O O Si O O Si Si O O Si O O O Si Si O O O Si O Si O Si O O O O O Si Si Si O O Si Si O Si O Si O Si O O O Si O O O Si O Hf Hf O O Hf O Hf Hf O O Hf O O Hf O O O O O Hf Hf Hf O O O O O O Hf O Hf O O O Hf O Hf O Hf Hf Hf O O Hf O O O O O O Hf O O O O O O O O Hf O O O Hf Hf O O Hf Hf O O O Th O O O Po O O Po Po Po O O O O Th O O Th O Th O O O", "tags": "011100101001001010101011100101000010110010110100011001110010010011011101122211221122222221111111222122221222111221111121211112221121122121222111111111111111111111111111", "positions_angstrom": [[5.513, 0.102, 5.721], [9.427, 0.68, 9.891], [3.287, 8.878, 13.973], [6.249, 7.1, 10.516], [1.048, 9.253, 6.484], [4.401, 6.578, 8.609], [4.329, 3.388, 9.829], [0.268, 1.223, 5.679], [2.833, 5.35, 13.11], [9.171, 1.807, 7.666], [7.974, 6.078, 5.551], [4.228, 4.795, 12.472], [6.774, 4.021, 6.53], [9.333, 6.546, 8.293], [1.3, 7.717, 11.079], [2.059, 8.61, 8.798], [1.777, 10.299, 15.962], [5.366, 3.629, 8.611], [0.089, 8.83, 14.144], [2.837, 3.448, 9.171], [5.079, 7.684, 9.557], [8.251, 4.642, 6.33], [4.381, 4.65, 10.875], [7.749, 5.795, 12.217], [7.291, 2.595, 14.313], [6.03, 10.327, 8.735], [4.247, 4.987, 6.567], [6.706, 0.168, 10.173], [10.263, 1.562, 8.818], [2.368, 8.758, 10.395], [8.074, 7.434, 7.738], [4.642, 2.486, 6.312], [9.298, 1.867, 6.045], [9.106, 3.44, 5.608], [3.306, 7.502, 16.288], [2.879, 0.58, 6.22], [9.017, 5.354, 13.108], [5.086, 1.071, 18.477], [4.71, 0.629, 8.194], [7.489, 8.835, 5.624], [4.496, 2.052, 10.724], [4.408, 0.924, 6.604], [1.249, 5.192, 10.306], [8.464, 2.277, 13.274], [7.22, 0.104, 7.681], [10.126, 2.879, 17.072], [5.75, 8.758, 8.497], [9.016, 5.047, 7.719], [2.831, 7.26, 6.663], [5.252, 6.02, 12.809], [2.333, 10.19, 11.141], [1.318, 0.357, 6.6], [1.547, 7.996, 7.39], [1.566, 3.613, 10.183], [4.587, 3.434, 13.256], [1.924, 2.975, 11.651], [7.268, 7.373, 6.305], [4.265, 6.544, 6.987], [6.533, 8.124, 13.02], [5.257, 3.793, 6.998], [1.049, 0.831, 8.137], [6.496, 6.795, 12.075], [5.643, 7.14, 6.344], [7.098, 10.354, 6.069], [9.257, 3.705, 13.042], [3.946, 8.295, 10.543], [0.276, 7.023, 7.673], [8.167, 0.448, 10.87], [6.47, 0.185, 18.119], [0.262, 2.903, 9.548], [8.124, 0.929, 5.407], [0.37, 6.41, 10.88], [0.102, 10.203, 18.76], [0.363, 1.879, 24.162], [0.363, 7.134, 24.16], [5.616, 3.032, 24.584], [0.683, 8.235, 17.169], [6.061, 5.918, 17.539], [9.117, 8.284, 24.585], [9.114, 9.719, 23.056], [0.15, 0.796, 20.515], [5.458, 7.951, 17.913], [2.108, 8.281, 24.586], [7.363, 7.135, 24.165], [7.363, 0.63, 22.576], [3.862, 0.63, 22.573], [2.113, 4.468, 23.063], [5.614, 8.283, 24.593], [9.114, 5.841, 24.534], [5.564, 4.451, 20.889], [5.849, 1.834, 19.712], [1.323, 5.405, 18.099], [7.09, 8.987, 17.11], [1.06, 8.384, 19.294], [7.374, 0.134, 20.237], [7.735, 8.798, 19.152], [7.367, 3.356, 22.769], [3.863, 5.881, 22.578], [0.366, 5.872, 22.581], [2.761, 3.824, 15.729], [0.365, 3.347, 22.771], [3.863, 7.132, 24.165], [5.61, 0.592, 24.53], [2.112, 9.717, 23.055], [9.108, 9.828, 21.0], [0.363, 8.596, 22.762], [2.116, 5.839, 24.535], [5.615, 4.472, 23.059], [6.008, 9.402, 15.461], [4.593, 8.7, 19.558], [1.03, 1.998, 17.15], [5.613, 9.72, 23.061], [9.117, 4.47, 23.062], [10.416, 0.05, 16.867], [2.906, 7.597, 19.66], [8.684, 1.68, 20.072], [1.732, 8.317, 15.259], [5.693, 9.775, 20.907], [2.111, 3.029, 24.591], [8.828, 9.524, 16.232], [3.864, 3.355, 22.774], [9.215, 4.55, 20.881], [2.239, 4.828, 20.852], [4.075, 5.701, 20.474], [0.849, 2.558, 19.999], [9.112, 0.589, 24.529], [3.864, 8.603, 22.776], [0.363, 0.622, 22.577], [8.616, 9.659, 11.761], [7.567, 5.864, 19.063], [7.362, 5.882, 22.581], [4.244, 1.308, 14.7], [2.906, 5.608, 16.838], [9.114, 3.031, 24.588], [5.611, 5.841, 24.533], [6.693, 3.986, 17.487], [7.364, 1.886, 24.158], [0.512, 4.475, 19.888], [7.362, 8.603, 22.774], [2.112, 0.587, 24.527], [3.862, 1.882, 24.159], [2.725, 1.584, 15.959], [1.564, 9.758, 20.73], [3.944, 10.483, 18.8], [10.126, 7.036, 19.635], [7.43, 3.565, 19.72], [4.982, 5.38, 15.909], [8.982, 5.916, 14.599], [9.573, 6.631, 9.898], [8.098, 7.211, 20.48], [1.807, 2.03, 14.154], [10.329, 5.971, 12.355], [4.963, 7.891, 14.595], [8.721, 9.52, 13.826], [1.4, 4.119, 14.056], [9.365, 1.025, 13.904], [1.274, 6.208, 15.416], [7.589, 7.016, 16.689], [5.522, 7.144, 20.496], [3.344, 1.26, 12.4], [10.29, 3.917, 15.839], [7.934, 1.745, 11.833], [9.811, 6.072, 16.698], [4.21, 5.414, 18.433], [5.551, 3.16, 15.415], [9.121, 1.632, 16.942], [9.64, 3.934, 18.249], [4.449, 1.991, 17.271]]}, "structure_after_r2SCAN": {"cell_angstrom": [10.5, 10.5, 30.0], "elements": "O O O O O O Si O O O O Si O Si O O O O O O Si Si O O O Si O O Si Si O O Si O O O Si Si O O O Si O Si O Si O O O O O Si Si Si O O Si Si O Si O Si O Si O O O Si O O O Si O Hf Hf O O Hf O Hf Hf O O Hf O O Hf O O O O O Hf Hf Hf O O O O O O Hf O Hf O O O Hf O Hf O Hf Hf Hf O O Hf O O O O O O Hf O O O O O O O O Hf O O O Hf Hf O O Hf Hf O O O Th O O O Po O O Po Po Po O O O O Th O O Th O Th O O O", "tags": "011100101001001010101011100101000010110010110100011001110010010011011101122211221122222221111111222122221222111221111121211112221121122121222111111111111111111111111111", "positions_angstrom": [[5.513, 0.102, 5.721], [9.441, 0.669, 9.881], [2.987, 8.933, 13.756], [6.249, 7.074, 10.483], [1.048, 9.253, 6.484], [4.401, 6.578, 8.609], [4.327, 3.374, 9.816], [0.268, 1.223, 5.679], [2.828, 5.438, 13.021], [9.171, 1.807, 7.666], [7.974, 6.078, 5.551], [4.195, 4.813, 12.401], [6.774, 4.021, 6.53], [9.333, 6.546, 8.293], [1.296, 7.704, 11.093], [2.059, 8.61, 8.798], [1.45, 10.336, 15.73], [5.366, 3.629, 8.611], [-0.277, 8.589, 14.013], [2.837, 3.448, 9.171], [5.079, 7.683, 9.553], [8.251, 4.642, 6.33], [4.367, 4.664, 10.816], [7.738, 5.487, 11.936], [7.213, 2.643, 14.221], [6.03, 10.327, 8.735], [4.247, 4.987, 6.567], [6.708, 0.156, 10.166], [10.263, 1.562, 8.818], [2.356, 8.745, 10.389], [8.074, 7.434, 7.738], [4.642, 2.486, 6.312], [9.298, 1.867, 6.045], [9.106, 3.44, 5.608], [3.162, 7.535, 15.958], [2.879, 0.58, 6.22], [8.964, 5.199, 12.937], [4.821, 1.081, 18.263], [4.71, 0.629, 8.194], [7.489, 8.835, 5.624], [4.463, 2.042, 10.709], [4.408, 0.924, 6.604], [1.245, 5.259, 10.145], [8.454, 2.19, 13.31], [7.22, 0.104, 7.681], [9.917, 2.99, 16.85], [5.75, 8.758, 8.497], [9.016, 5.047, 7.719], [2.831, 7.26, 6.663], [5.323, 5.934, 12.751], [2.274, 10.195, 11.075], [1.318, 0.357, 6.6], [1.547, 7.996, 7.39], [1.546, 3.676, 10.124], [4.436, 3.42, 13.174], [1.859, 3.136, 11.648], [7.268, 7.373, 6.305], [4.265, 6.544, 6.987], [6.86, 7.868, 12.995], [5.257, 3.793, 6.998], [1.049, 0.831, 8.137], [6.599, 6.636, 11.992], [5.643, 7.14, 6.344], [7.098, 10.354, 6.069], [9.32, 3.574, 12.98], [3.94, 8.284, 10.556], [0.276, 7.023, 7.673], [8.183, 0.403, 10.843], [6.206, 0.25, 17.83], [0.255, 2.91, 9.542], [8.124, 0.929, 5.407], [0.364, 6.416, 10.827], [-0.18, 10.233, 18.443], [0.054, 1.892, 23.88], [0.054, 7.147, 23.878], [5.307, 3.045, 24.301], [0.511, 8.156, 16.947], [5.82, 5.963, 17.329], [8.808, 8.297, 24.303], [8.805, 9.732, 22.774], [-0.147, 0.808, 20.224], [5.153, 7.946, 17.711], [1.799, 8.295, 24.304], [7.054, 7.148, 23.883], [7.054, 0.643, 22.293], [3.554, 0.643, 22.291], [1.804, 4.481, 22.781], [5.305, 8.296, 24.31], [8.805, 5.854, 24.251], [5.252, 4.451, 20.612], [5.57, 1.813, 19.522], [1.105, 5.395, 17.865], [6.782, 8.983, 16.926], [0.737, 8.396, 19.035], [7.079, 0.139, 20.01], [7.388, 8.79, 18.954], [7.058, 3.369, 22.486], [3.554, 5.894, 22.296], [0.057, 5.886, 22.298], [2.654, 3.825, 15.573], [0.056, 3.36, 22.489], [3.554, 7.145, 23.882], [5.301, 0.605, 24.248], [1.803, 9.73, 22.773], [8.828, 9.818, 20.718], [0.054, 8.61, 22.48], [1.807, 5.852, 24.252], [5.306, 4.485, 22.777], [5.678, 9.248, 15.259], [4.256, 8.688, 19.355], [0.79, 2.07, 16.939], [5.304, 9.733, 22.779], [8.808, 4.483, 22.78], [10.065, 0.202, 16.568], [2.575, 7.575, 19.396], [8.395, 1.68, 19.815], [1.452, 8.369, 15.03], [5.384, 9.779, 20.644], [1.802, 3.042, 24.309], [8.535, 9.536, 16.099], [3.555, 3.368, 22.492], [8.888, 4.586, 20.624], [1.944, 4.82, 20.594], [3.763, 5.694, 20.21], [0.505, 2.598, 19.734], [8.803, 0.602, 24.247], [3.555, 8.616, 22.494], [0.054, 0.636, 22.295], [8.647, 9.586, 11.674], [7.212, 5.864, 18.899], [7.053, 5.895, 22.299], [4.069, 1.274, 14.601], [2.647, 5.602, 16.605], [8.805, 3.044, 24.306], [5.302, 5.854, 24.251], [6.418, 4.007, 17.254], [7.055, 1.899, 23.876], [0.206, 4.524, 19.658], [7.054, 8.617, 22.492], [1.803, 0.6, 24.245], [3.553, 1.895, 23.877], [2.508, 1.589, 15.832], [1.284, 9.782, 20.446], [3.682, 10.469, 18.503], [9.795, 7.036, 19.341], [7.13, 3.567, 19.5], [4.831, 5.504, 15.621], [8.771, 5.851, 14.374], [9.546, 6.67, 9.896], [7.779, 7.207, 20.272], [1.663, 2.059, 14.009], [10.329, 5.83, 12.262], [4.573, 7.8, 14.399], [8.411, 9.411, 13.687], [1.332, 4.135, 13.813], [9.273, 0.941, 13.996], [1.109, 6.23, 15.193], [7.368, 7.034, 16.506], [5.197, 7.15, 20.272], [3.232, 1.266, 12.365], [10.167, 3.985, 15.606], [7.931, 1.636, 11.87], [9.601, 6.128, 16.453], [3.954, 5.425, 18.162], [5.397, 3.178, 15.285], [8.852, 1.784, 16.745], [9.376, 4.057, 17.988], [4.19, 2.066, 17.116]]}, "run_times": ["melt and quench of 2 cells with the learned potential PET-MAD, 64 runs (168 atoms): 4,283 to 6,099 s each on 4 vCPUs (AMD EPYC).", "r²SCAN relaxation, 128 runs (168 atoms): 510 to 3,477 s each on 16 vCPUs (AMD EPYC, Intel Xeon).", "HSE06 single point, 4 runs (168 atoms): 760 to 1,526 s each on 16 vCPUs (AMD EPYC, Intel Xeon)."]}